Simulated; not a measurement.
{"formula": "ZrRuIrIn", "space_group": "F-43m", "property": "band gap", "method": {"name": "HSE06, without phonons or spin–orbit coupling, but for the values that name the coupling", "program": "dft", "known_error": "In our tests HSE06 closed several narrow gaps, of up to 0.3 eV, and an optical one of 0.75 eV. A zero can also be false where the real crystal has a lower symmetry."}, "values": {"band_gap_eV": 0.0, "band_gap_with_spin_orbit_eV": 0.0}, "structure": {"cell": {"a": 6.465}, "sites": [["Zr", "4a", 0, 0, 0], ["Ru", "4c", 0.25, 0.25, 0.25], ["Ir", "4d", 0.75, 0.75, 0.75], ["In", "4b", 0.5, 0.5, 0.5]], "relaxed_in": "r²SCAN", "starting_structure": "a calculated one from the Open Quantum Materials Database"}, "ground_state": {"method": "r²SCAN", "program": "dft", "energy_above_hull_meV_per_atom": 0, "band_gap_eV": 0.0, "band_gap_with_spin_orbit_eV": 0.0, "magnetic_order": "none"}, "notes_on_the_results": {"notes": ["The bands touch, cross or nearly do, so any gap is under 0.05 eV.", "The band edges aren't followed once the gap has closed, so how far the bands overlap or have crossed is unknown.", "When HSE06 is made self-consistent with spin–orbit coupling, any gap is still under 0.05 eV."]}, "run_times": {"this_property": ["HSE06 single point with band energies (4 atoms, 6×6×6 k-mesh, bands at 1 k-point): 18 s on 16 vCPUs (AMD EPYC).", "HSE06+SOC single point with band energies, 3 runs (4 atoms, 6×6×6 k-mesh): from 75 s (bands at 1 k-point) to 3.0 min (bands at 5 k-points) on 16 vCPUs (AMD EPYC), summing to 5.8 min.", "Together these used 98 vCPU-minutes."]}}